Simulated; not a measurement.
{"formula": "Ca2CoAlO5", "space_group": "P1", "property": "effective masses", "method": {"name": "r²SCAN+U without spin–orbit coupling or phonons, as the bare bands' conductivity masses, averaged over each edge's carriers at 300 K", "program": "The DFT code and BoltzTraP2 26.3.1", "known_error": "We have no test on magnets, whose masses depend strongly on the functional and the U."}, "notes": ["A carrier's mass is the harmonic mean over directions.", "The distance to the next band is the least at one k-point, among the states within 0.1 eV of the edge.", "A density-of-states mass is that of one band with both spins which would hold as many carriers.", "The moments are held in their order, which a real crystal may have lost at 300 K. Another order, even of nearly the same energy, can halve or double a heavy mass.", "These masses can depend strongly on the U, and with the same U two codes differed by a quarter in one of our tests. Real carriers in such a crystal may hop as small polarons, which are left out.", "Coordinates of k are in the reciprocal axes of the conventional cell.", "The remaining notes are on the crystal's structure and ground state.", "In our tests on oxides, the gap in r²SCAN with a U missed measured ones by 0.5 eV on average, and was about as often too wide as too narrow.", "r²SCAN+U can choose the wrong magnetic order, or give one to a crystal that really has none.", "With a U, an order of the d orbitals can distort a crystal far more than it really does."], "caution": "Some of these results are doubtful; see the notes after them.", "values": {"electron_mass_mₑ": 2.2, "electron_masses_by_direction_mₑ": {"at 2° from a": 1.3, "at 5° from b": 2.4, "at 4° from the normal to the ab plane": 5.0}, "electron_density_of_states_mass_mₑ": 2.0, "effective_density_of_conduction_states_at_300_K_per_cm3": 6.9e+19, "conduction_bottom_at": "zone-boundary point k = (0.5, −0.5, 0)", "distance_to_the_next_conduction_band_of_its_spin_eV": 4.91, "distance_to_the_conduction_bottom_of_the_other_spin_eV": 0.2, "hole_mass_mₑ": 1.3, "hole_masses_by_direction_mₑ": {"along b": 0.54, "at 5° from the normal to the ab plane": 3.5, "at 5° from a": 6.6}, "hole_density_of_states_mass_mₑ": 3.0, "effective_density_of_valence_states_at_300_K_per_cm3": 1.3e+20, "valence_top_at": "near k = (0.11, −0.5, 0.22)", "distance_to_the_next_valence_band_of_its_spin_eV": 0.4, "distance_to_the_valence_top_of_the_other_spin_eV": 0.2}, "structure": {"cell": {"a": 5.227, "b": 5.532, "c": 8.222, "alpha": 109.07, "beta": 108.2, "gamma": 90.99}, "sites": [["Ca", "1a", 0, 0, 0], ["Ca", "1a", 0.2176, 0.2818, 0.4393], ["Ca", "1a", 0.4938, 0.5603, 0.9978], ["Ca", "1a", 0.715, 0.7196, 0.4395], ["Co", "1a", 0.1158, 0.64, 0.2183], ["Co", "1a", 0.617, 0.14, 0.2186], ["Al", "1a", 0.3223, 0.9662, 0.7223], ["Al", "1a", 0.8215, 0.3147, 0.7162], ["O", "1a", 0.2964, 0.7168, 0.522], ["O", "1a", 0.3478, 0.3874, 0.1916], ["O", "1a", 0.3771, 0.9149, 0.2451], ["O", "1a", 0.4859, 0.2503, 0.7197], ["O", "1a", 0.4933, 0.9359, 0.9333], ["O", "1a", 0.7815, 0.3459, 0.505], ["O", "1a", 0.8523, 0.3721, 0.193], ["O", "1a", 0.8803, 0.8868, 0.2461], ["O", "1a", 0.985, 0.0331, 0.7191], ["O", "1a", 0.9963, 0.5659, 0.9172]], "relaxed_in": "r²SCAN+U (U = 2.3 eV on Co)", "starting_structure": "a calculated one from the Materials Project"}, "ground_state": {"method": "r²SCAN+U", "program": "dft", "energy_above_hull_meV_per_atom": 36, "magnetic_order": "ferromagnetic", "kind_of_order_is_decided_in_this_method": false}, "notes_on_the_results": {"notes": ["HSE06 puts the valence top at zone-boundary point k = (0, 0.5, −0.5), so the holes' masses may differ from these.", "The gap of these bands, 0.75 eV, is well under HSE06's, 1.96, but HSE06 can overstate the gaps of such compounds, so either may be the nearer.", "The remaining notes are on the crystal's structure and ground state.", "The crystal's relaxation began in space group C2 with 18 atoms in the primitive cell, and didn't keep that symmetry.", "The magnetic order is undecided, since an order that lay near or below parallel spins in rougher runs has no final run on this structure."]}, "run_times": {"this_property": ["r²SCAN+U single point with band energies, 6 runs (18 atoms, 245 k-points, spin-polarised): from 23 s (bands at 1 k-point) to 1.8 min (bands at 320 k-points) on 16 vCPUs, summing to 6.9 min.", "BoltzTraP2, band interpolation and Boltzmann transport (18 atoms, 6 bands, 668 irreducible k-points): 13 s on 4 vCPUs (AMD EPYC).", "Together these used 1.9 vCPU-hours."]}}